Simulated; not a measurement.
{"formula": "LaAu3Ga4", "space_group": "P4/mmm", "property": "Mössbauer parameters", "of": {"nucleus": "197Au"}, "method": {"name": "r²SCAN", "program": "dft", "known_error": "Those of linear gold(I) were 11 to 38% too small, and those of square-planar gold(III) up to 1.9 mm/s off, most of all where the measured one is near zero."}, "notes": ["Spin–orbit coupling is left out, which can move the gradients at and beside Au. In our tests it moved some heavy elements' by next to nothing, and Bi's in Bi₂Se₃ by over half.", "The line was fitted to shifts from −1.47 to +2.45 mm/s, so one outside that range may be further off."], "structure": {"cell": {"a": 4.363, "c": 8.501}, "sites": [["La", "1a", 0, 0, 0], ["Au", "1b", 0, 0, 0.5], ["Au", "2h", 0.5, 0.5, 0.1601], ["Ga", "4i", 0, 0.5, 0.3265]], "relaxed_in": "r²SCAN", "starting_structure": "a calculated one from the Alexandria database"}, "values": {"sites": {"Au1": {"isomer_shift_mm_per_s": null, "quadrupole_splitting_mm_per_s": 0.72, "Vzz_1e21_V_per_m2": 6.76, "asymmetry": 0, "Vzz_axis": "along c"}, "Au2": {"isomer_shift_mm_per_s": null, "quadrupole_splitting_mm_per_s": -1.13, "Vzz_1e21_V_per_m2": -10.7, "asymmetry": 0, "Vzz_axis": "along c (towards a neighbouring Au)"}}}, "ground_state": {"method": "r²SCAN", "program": "dft", "energy_above_hull_meV_per_atom": 18, "magnetic_order": "none"}, "notes_on_the_results": {"notes": ["The parameters are for atoms at rest. Velocities are for the γ ray of 77.3 keV. The splitting has the sign of eQVzz, for the ground level's tabulated quadrupole moment Q of +547 mb (Stone, IAEA, INDC(NDS)-0833, 2021). A site's number counts its element's sites in the structure's order.", "At Au1 the isomer shift comes out as +4.45 mm/s.", "At Au2 the isomer shift comes out as +4.36 mm/s.", "By Löwdin's projections in the DFT code, Au1's d orbitals hold 9.49 electrons, and dxy + dx²−y² − (dxz + dyz)/2 − dz² is −0.03, with z along the axis of Vzz; Au2's d orbitals hold 9.55 electrons, and dxy + dx²−y² − (dxz + dyz)/2 − dz² is −0.03, with z along the axis of Vzz. These counts move charge from anions to cations, so they compare only between sites with like neighbours, and to about 0.03 electron. A positive imbalance makes Vzz more positive, but uneven p orbitals, which aren't counted, often outweigh it.", "The isomer shift is against a source in Pt, from the density at the nucleus by a straight line that is fitted to the measured shifts of 12 sites. It misses those by nearly a fifth of their range, so the shift isn't given as a value."]}, "run_times": {"this_property": ["r²SCAN single point with electric field gradients (8 atoms, 2,366 k-points): 84 s on 4 vCPUs (Intel Xeon).", "r²SCAN single point with electric field gradients on a coarser k-mesh as a check (8 atoms, 1,152 k-points): 59 s on 4 vCPUs (Intel Xeon).", "r²SCAN single point (8 atoms, 512 k-points): 25 s on 4 vCPUs (AMD EPYC).", "Together these used 11 vCPU-minutes."]}}